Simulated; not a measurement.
{"formula": "Zr6AlN", "space_group": "R-3", "property": "electric field gradients and quadrupole couplings", "method": {"name": "r²SCAN", "program": "dft", "known_error": "In our tests on 74 crystals, 83 quadrupole couplings of various elements lay typically 10% from the measured ones, and within 25% four times in five, though small ones can be far off."}, "notes": ["The gradients are for atoms at rest. Vzz is the tensor's principal value of largest size. A coupling is the size of eQVzz/h, for the isotope's tabulated quadrupole moment Q (Stone, IAEA, INDC(NDS)-0833, 2021)."], "caution": "Some of these results are doubtful; see the notes after them.", "values": {"sites": {"Zr": {"Vzz_1e21_V_per_m2": -6.43, "asymmetry": 0.36, "isotope": "91Zr", "quadrupole_coupling_size_MHz": 27.4, "highest_NQR_line_MHz": 8.02}, "Al": {"Vzz_1e21_V_per_m2": 0.82, "asymmetry": 0.0, "Vzz_axis": "along c", "isotope": "27Al", "quadrupole_coupling_size_MHz": 2.91, "highest_NQR_line_MHz": 0.874}, "N": {"Vzz_1e21_V_per_m2": 0.67, "asymmetry": 0.0, "isotope": "14N", "quadrupole_coupling_size_MHz": 0.331, "highest_NQR_line_MHz": 0.248}}}, "structure": {"cell": {"a": 8.496, "c": 7.683}, "sites": [["Zr", "18f", 0.0769, 0.2494, 0.6607], ["Al", "3a", 0, 0, 0], ["N", "3b", 0, 0, 0.5]], "relaxed_in": "r²SCAN", "starting_structure": "a calculated one from the Alexandria database"}, "ground_state": {"method": "r²SCAN", "program": "dft", "energy_above_hull_meV_per_atom": 96, "magnetic_order": "none"}, "notes_on_the_results": {"notes": ["By Löwdin's projections, Al's p orbital along the axis of Vzz holds 0.90 electrons, and the two across it 0.91 each on average. These counts move charge from anions to cations, so they compare only between sites with like neighbours, and to about 0.03 electron. In our tests an imbalance of under 0.2 electron followed the gradient poorly.", "At Zr and N, a coarser mesh of k-points may change the gradient by up to a quarter, or by 0.04 × 10²¹ V/m² where it is small."]}, "run_times": {"this_property": ["r²SCAN single point with electric field gradients, 2 runs (8 atoms): 7 s (1,280 k-points) and 14 s (2,500 k-points) on 16 vCPUs (AMD EPYC).", "r²SCAN single point (8 atoms, 540 k-points): 17 s on 4 vCPUs (AMD EPYC).", "Together these used 6.7 vCPU-minutes."]}}